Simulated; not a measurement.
{"formula": "C9H11BO4", "space_group": "P-1", "property": "band gap", "method": {"name": "HSE06, without phonons or spin–orbit coupling, but for the values that name the coupling", "program": "dft", "known_error": "In our tests on crystals of molecules or rare-gas atoms, HSE06's gap was 2 to 4.6 eV narrower than our G₀W₀'s and 3.8 narrower than one measured band gap, though 0.3 above one edge of absorption."}, "notes": ["HSE06's band edges were sought on its k-mesh, at points where the ground state's bands lie at or near their edges, and where its own levels pointed to a narrower gap. So a place that symmetry doesn't fix is usually taken from those bands, and is only rough.", "Coordinates of k are in the reciprocal axes of the conventional cell."], "structure": {"cell": {"a": 5.415, "b": 8.449, "c": 10.132, "alpha": 111.26, "beta": 97.1, "gamma": 95.01}, "sites": [["C", "2i", 0.0488, 0.4747, 0.2922], ["C", "2i", 0.0795, 0.3643, 0.8471], ["C", "2i", 0.1328, 0.503, 0.8077], ["C", "2i", 0.1431, 0.7511, 0.2074], ["C", "2i", 0.2011, 0.7756, 0.7188], ["C", "2i", 0.2451, 0.3156, 0.9519], ["C", "2i", 0.2737, 0.5893, 0.3514], ["C", "2i", 0.3005, 0.167, 0.5217], ["C", "2i", 0.3206, 0.7275, 0.31], ["H", "2i", 0.1623, 0.0522, 0.4844], ["H", "2i", 0.1887, 0.8687, 0.6679], ["H", "2i", 0.2175, 0.8415, 0.8349], ["H", "2i", 0.2328, 0.0699, 0.0758], ["H", "2i", 0.2087, 0.2814, 0.5586], ["H", "2i", 0.3066, 0.5902, 0.8525], ["H", "2i", 0.288, 0.418, 0.0586], ["H", "2i", 0.3669, 0.7125, 0.6947], ["H", "2i", 0.4066, 0.5662, 0.429], ["H", "2i", 0.4205, 0.2789, 0.9143], ["H", "2i", 0.3972, 0.1656, 0.4332], ["B", "2i", 0.1263, 0.8775, 0.1299], ["O", "2i", 0.0238, 0.3447, 0.3391], ["O", "2i", 0.1058, 0.1689, 0.9622], ["O", "2i", 0.2932, 0.0099, 0.1375], ["O", "2i", 0.4697, 0.1559, 0.637]], "relaxed_in": "r²SCAN+rVV10", "starting_structure": "a measured one from the Crystallography Open Database"}, "values": {"band_gap_eV": 4.68, "gap_type": "indirect, but nearly direct", "valence_top_at": "near k = (0.42, −0.25, 0.32)", "conduction_bottom_at": "zone-boundary point k = (0.5, 0, 0)", "least_direct_gap_eV": 4.69, "least_direct_gap_at": "zone-boundary point k = (0.5, 0, 0)", "band_gap_with_spin_orbit_eV": 4.68}, "ground_state": {"method": "r²SCAN+rVV10", "program": "dft", "energy_above_hull_meV_per_atom": 231, "band_gap_eV": 3.91, "magnetic_order": "none"}, "notes_on_the_results": {"notes": ["At their nearest, the two edges' k-points lie 0.25 Å⁻¹ apart.", "Spin–orbit coupling doesn't change the gap in r²SCAN on this structure, and so is taken not to change HSE06's.", "The remaining notes are on the crystal's structure and ground state.", "Its volume ends 8% smaller than in the measured structure from which it began. The calculation leaves out thermal and zero-point expansion."]}, "run_times": {"this_property": ["HSE06 single point with band energies (50 atoms, 18 k-points, bands at 7 k-points): 26 s on 16 vCPUs (AMD EPYC).", "r²SCAN single point, 2 runs (50 atoms): 7 s (30 k-points) and 19 s (112 k-points) on 16 vCPUs (AMD EPYC).", "r²SCAN single point with band energies, 3 runs (50 atoms, 30 k-points): from 11 s (bands at 15 k-points) to 20 s (bands at 115 k-points) on 16 vCPUs (AMD EPYC), summing to 46 s.", "r²SCAN+SOC single point with band energies (50 atoms, 30 k-points, with a search for the band edges over many further k-points): 19 s on 16 vCPUs (AMD EPYC).", "Together these used 31 vCPU-minutes.", "Of these, the runs added for a study of the band edges with spin–orbit coupling (methods run: r²SCAN, r²SCAN+SOC) used 24 vCPU-minutes.", "A calculation may also rest on runs that weren't added for it."]}}